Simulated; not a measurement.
{"formula": "Sc3CuZn2", "space_group": "P4/mmm", "property": "electric field gradients and quadrupole couplings", "method": {"name": "r²SCAN", "program": "dft", "known_error": "In our tests on 74 crystals, 83 quadrupole couplings of various elements lay typically 10% from the measured ones, and within 25% four times in five, though small ones can be far off."}, "notes": ["The gradients are for atoms at rest. Vzz is the tensor's principal value of largest size. A coupling is the size of eQVzz/h, for the isotope's tabulated quadrupole moment Q (Stone, IAEA, INDC(NDS)-0833, 2021). A site's number counts its element's sites in the structure's order."], "caution": "Some of these results are doubtful; see the notes after them.", "values": {"sites": {"Sc1": {"Vzz_1e21_V_per_m2": 0.05, "asymmetry": 0.0, "isotope": "45Sc", "quadrupole_coupling_size_MHz": 0.272, "highest_NQR_line_MHz": 0.058}, "Sc2": {"Vzz_1e21_V_per_m2": -0.08, "asymmetry": 0.0, "isotope": "45Sc", "quadrupole_coupling_size_MHz": 0.413, "highest_NQR_line_MHz": 0.089}, "Cu": {"Vzz_1e21_V_per_m2": -0.06, "asymmetry": 0.0, "Vzz_axis": "along c", "isotope": "63Cu", "quadrupole_coupling_size_MHz": 0.344, "highest_NQR_line_MHz": 0.172}, "Zn": {"Vzz_1e21_V_per_m2": -0.12, "asymmetry": 0.0, "isotope": "67Zn", "quadrupole_coupling_size_MHz": 0.35, "highest_NQR_line_MHz": 0.105}}}, "structure": {"cell": {"a": 3.293, "c": 9.939}, "sites": [["Sc", "1a", 0, 0, 0], ["Sc", "2g", 0, 0, 0.3403], ["Cu", "1d", 0.5, 0.5, 0.5], ["Zn", "2h", 0.5, 0.5, 0.1681]], "relaxed_in": "r²SCAN", "starting_structure": "a calculated one from the Alexandria database"}, "ground_state": {"method": "r²SCAN", "program": "dft", "energy_above_hull_meV_per_atom": 2, "magnetic_order": "none"}, "notes_on_the_results": {"notes": ["At Cu, a coarser mesh of k-points changes the gradient by 32%.", "By Löwdin's projections, Cu's d orbitals hold 9.68 electrons, and dxy + dx²−y² − (dxz + dyz)/2 − dz² is 0.00, with z along the axis of Vzz. These counts move charge from anions to cations, so they compare only between sites with like neighbours, and to about 0.03 electron. A positive imbalance makes Vzz more positive, but uneven p orbitals, which aren't counted, often outweigh it.", "At Sc1, Sc2 and Zn, a coarser mesh of k-points may change the gradient by up to a quarter, or by 0.04 × 10²¹ V/m² where it is small."]}, "run_times": {"this_property": ["r²SCAN single point with electric field gradients (6 atoms, 3,888 k-points): 16 s on 16 vCPUs (AMD EPYC).", "r²SCAN single point with electric field gradients (6 atoms, 1,800 k-points): 21 s on 4 vCPUs (AMD EPYC).", "r²SCAN single point (6 atoms, 864 k-points): 18 s on 4 vCPUs (AMD EPYC).", "Together these used 6.9 vCPU-minutes."]}}